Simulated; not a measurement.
{"formula": "Nb14RhIr", "space_group": "Cmmm", "property": "plasma frequency and Fermi velocity", "method": {"name": "r²SCAN", "program": "The DFT code and BoltzTraP2 26.3.1", "known_error": "In our tests on 28 metals, its plasma frequencies missed the measured ones by 13% in the median and were mostly too high, most of all in the magnets Fe and FeSn, at 1.7 and 2.6 times the measured."}, "notes": ["BoltzTraP2 interpolated the bands from 6616 irreducible k-points. The sums over the Fermi surface are at 300 K, without spin–orbit coupling. The plasma frequency is Drude's, unscreened. All electrons are taken to have one mean free path λ, which isn't calculated. Correlations that make electrons heavier are left out."], "values": {"plasma_frequency_eV": 5.62, "rms_fermi_velocity_1e5_m_per_s": 5.04, "resistivity_times_mean_free_path_1e-16_ohm_m2": 8.69, "lowest_plasma_frequency_eV": 4.96, "highest_plasma_frequency_eV": 6.46, "resistivity_times_mean_free_path_along_best_axis_1e-16_ohm_m2": 6.79, "resistivity_times_mean_free_path_along_worst_axis_1e-16_ohm_m2": 11.0}, "structure": {"cell": {"a": 6.56, "b": 9.285, "c": 9.146}, "sites": [["Nb", "2a", 0, 0, 0], ["Nb", "2b", 0.5, 0, 0], ["Nb", "4e", 0.25, 0.25, 0], ["Nb", "4f", 0.25, 0.25, 0.5], ["Nb", "8n", 0, 0.2501, 0.2553], ["Nb", "8o", 0.2495, 0, 0.2577], ["Rh", "2c", 0.5, 0, 0.5], ["Ir", "2d", 0, 0, 0.5]], "relaxed_in": "r²SCAN", "starting_structure": "a calculated one from the Alexandria database"}, "ground_state": {"method": "r²SCAN", "program": "dft", "energy_above_hull_meV_per_atom": 28, "magnetic_order": "none"}, "notes_on_the_results": {"notes": ["The plasma frequency is 6.46 eV along a, 5.33 along b and 4.96 along c, with a root mean square of 5.62. On their own k-mesh, these sums have 0.83 states per eV and atom at the Fermi level.", "The resistivity times λ is 6.79 × 10⁻¹⁶ Ω m² along a, 9.31 along b and 11.0 along c, with a harmonic mean of 8.69."]}, "run_times": {"this_property": ["r²SCAN single point with band energies, 21 runs (16 atoms, 180 k-points): from 11 s (bands at 140 k-points) to 81 s (bands at 772 k-points) on 16 vCPUs, summing to 14 min.", "BoltzTraP2, band interpolation and Boltzmann transport, 5 runs (16 atoms, 15 bands): from 5 s (55 irreducible k-points) to 39 s (2,316 irreducible k-points) on 4 vCPUs (AMD EPYC), summing to 68 s.", "BoltzTraP2, band interpolation and Boltzmann transport (16 atoms, 15 bands, 6,616 irreducible k-points): 2.5 min on 32 vCPUs (Intel Xeon).", "Together these used 5.1 vCPU-hours."]}}